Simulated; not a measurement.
{"formula": "YTaIr2Sb2", "space_group": "Pmn2_1", "property": "effective masses", "method": {"name": "r²SCAN without spin–orbit coupling or phonons, as the bare bands' conductivity masses, averaged over each edge's carriers at 300 K", "program": "The DFT code and BoltzTraP2 26.3.1", "known_error": "In our tests against HSE06 with spin–orbit coupling, r²SCAN's mean masses were 8% off for the electrons of 12 semiconductors and 13% off for the holes of nine, which were mostly too light."}, "notes": ["A carrier's mass is the harmonic mean over directions.", "The distance to the next band is the least at one k-point, among the states within 0.1 eV of the edge.", "Spin–orbit coupling on its heavy atoms can change the masses markedly.", "Values are capped at 50 mₑ. A heavier mass is only rough, and the interpolation's noise can make it far too light.", "Coordinates of k are in the reciprocal axes of the conventional cell.", "The remaining notes are on the crystal's structure and ground state.", "With spin–orbit coupling a gap in r²SCAN is usually too narrow, so it needn't be nearer the real one than the gap without."], "caution": "Some of these results are doubtful; see the notes after them.", "structure": {"cell": {"a": 4.49, "b": 9.041, "c": 6.354}, "sites": [["Y", "2a", 0, 0.1239, 0], ["Ta", "2a", 0, 0.6187, 0.0126], ["Ir", "2a", 0, 0.3914, 0.2748], ["Ir", "2a", 0, 0.8486, 0.2312], ["Sb", "2a", 0, 0.1287, 0.4956], ["Sb", "2a", 0, 0.627, 0.5206]], "relaxed_in": "r²SCAN", "starting_structure": "a calculated one from the Open Quantum Materials Database"}, "values": {"electron_mass_mₑ": 0.78, "electron_masses_by_direction_mₑ": {"along c": 0.55, "along a": 0.85, "along b": 1.2}, "electron_density_of_states_mass_mₑ": 1.2, "effective_density_of_conduction_states_at_300_K_per_cm3": 3.5e+19, "conduction_bottom_at": "near k = (0.43, 0, 0)", "distance_to_the_next_conduction_band_eV": 0.0, "hole_mass_mₑ": 0.68, "hole_masses_by_direction_mₑ": {"along a": 0.33, "along c": 0.73, "along b": "over 50"}, "hole_density_of_states_mass_mₑ": 1.7, "effective_density_of_valence_states_at_300_K_per_cm3": 5.4e+19, "valence_top_at": "zone-boundary point k = (0, 0.5, 0)", "distance_to_the_next_valence_band_eV": 0.16}, "ground_state": {"method": "r²SCAN", "program": "dft", "energy_above_hull_meV_per_atom": 16, "magnetic_order": "none"}, "notes_on_the_results": {"notes": ["Holes, whose edge lies at the zone-boundary point k = (0, 0.5, 0): 0.33 mₑ along a, 0.73 along c and 120 along b, with a harmonic mean of 0.68. Their density-of-states mass, with all bands and valleys, is 1.67 mₑ. At the edge's own wavevector, the next band lies 0.28 eV lower. Among the states within 0.1 eV of the edge, that vertical distance falls to about 0.16 eV.", "HSE06 puts the valence top at Γ, so the holes' masses may differ from these.", "The remaining notes are on the crystal's structure and ground state.", "Without spin–orbit coupling, a narrow gap in r²SCAN of a compound of Sb, Te, Hg or Tl can be too wide as well as too narrow."]}, "run_times": {"this_property": ["r²SCAN single point with band energies, 2 runs (12 atoms, 36 k-points): 12 s (bands at 2 k-points) and 20 s (bands at 48 k-points) on 4 vCPUs.", "r²SCAN single point with band energies, 5 runs (12 atoms, 36 k-points): from 15 s (bands at 254 k-points) to 28 s (bands at 320 k-points) on 16 vCPUs (AMD EPYC), summing to 1.9 min.", "BoltzTraP2, band interpolation and Boltzmann transport (12 atoms, 7 bands, 727 irreducible k-points): 21 s on 4 vCPUs (AMD EPYC).", "Together these used 33 vCPU-minutes."]}}